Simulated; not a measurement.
{"formula": "BaSrSiS4", "space_group": "P2_1/m", "property": "spin–orbit splittings at the band edges", "method": {"name": "r²SCAN with spin–orbit coupling", "program": "dft", "known_error": "In our tests on 11 semiconductors with no atom heavier than tellurium, r²SCAN's split-off energies were typically 5% under the measured ones (in Carrier and Wei, arXiv:cond-mat/0403409), while its gaps are usually too narrow, and its spin splittings have had only one test against measurement (Sakano et al., arXiv:1205.3005)."}, "notes": ["The bands, and so the gap, were made self-consistent with spin–orbit coupling, with no atom moved.", "The crystal has an inversion, which with time reversal keeps every level twofold, so no band's spins are split.", "Coordinates of k are in the reciprocal axes of the conventional cell.", "The remaining notes are on the crystal's structure and ground state.", "The gap in r²SCAN+rVV10 is typically 20 to 30% too narrow, by our tests."], "structure": {"cell": {"a": 6.552, "b": 6.684, "c": 8.597, "beta": 108.87}, "sites": [["Ba", "2e", 0.2116, 0.25, 0.4226], ["Sr", "2e", 0.283, 0.25, 0.9544], ["Si", "2e", 0.7088, 0.25, 0.7994], ["S", "2e", 0.8799, 0.25, 0.0546], ["S", "2e", 0.908, 0.25, 0.6467], ["S", "4f", 0.5006, 0.4998, 0.2562]], "relaxed_in": "r²SCAN+rVV10", "starting_structure": "a calculated one from the Alexandria database"}, "values": {"r²SCAN_gap_without_the_coupling_eV": 3.39, "r²SCAN_gap_with_the_coupling_eV": 3.38, "valence_top_at": "Γ", "conduction_bottom_at": "near k = (0.44, 0, 0.02)", "valence_spin_splitting_meV": 0, "valence_spin_splitting_coefficient_α_eV_Å": 0, "conduction_spin_splitting_meV": 0, "conduction_spin_splitting_coefficient_α_eV_Å": 0}, "ground_state": {"method": "r²SCAN+rVV10", "program": "dft", "energy_above_hull_meV_per_atom": 0, "magnetic_order": "none"}, "notes_on_the_results": {"notes": ["Without the coupling, neither edge is a threefold level that lies clear of the other bands, so no split-off energy is given."]}, "run_times": {"this_property": ["r²SCAN single point (14 atoms, 24 k-points): 6 s on 4 vCPUs (AMD EPYC).", "r²SCAN single point (14 atoms, 120 k-points): 9 s on 16 vCPUs (AMD EPYC).", "r²SCAN single point with band energies (14 atoms, 24 k-points, bands at 87 k-points): 12 s on 16 vCPUs (AMD EPYC).", "r²SCAN single point with band energies (14 atoms, 24 k-points, bands at 23 k-points): 15 s on 4 vCPUs (AMD EPYC).", "r²SCAN+SOC single point with band energies (14 atoms, 24 k-points, with a search for the band edges over many further k-points): 19 s on 16 vCPUs (AMD EPYC).", "Together these used 12 vCPU-minutes."]}}